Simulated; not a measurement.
{"formula": "TlCu2PdCl8", "space_group": "P-1", "property": "effective masses", "method": {"name": "r²SCAN+rVV10 without spin–orbit coupling or phonons, as the bare bands' conductivity masses, averaged over each edge's carriers at 300 K", "program": "The DFT code and BoltzTraP2 26.3.1"}, "notes": ["A carrier's mass is the harmonic mean over directions.", "The distance to the next band is the least at one k-point, among the states within 0.1 eV of the edge.", "The moments are held in their order, which a real crystal may have lost at 300 K. Another order, even of nearly the same energy, can halve or double a heavy mass.", "The remaining notes are on the crystal's structure and ground state.", "r²SCAN binds monovalent Cu in halides too weakly against divalent Cu and the metal, by 0.3 to 0.5 eV for each Cu atom in our tests against measurement. So it makes the real CuCl, CuBr and CuI unstable, and halides with less Cu too stable.", "r²SCAN+rVV10 can choose the wrong magnetic order, or give one to a crystal that really has none."], "caution": "Some of these results are doubtful; see the notes after them.", "values": {"electron_mass_mₑ": 12, "electron_masses_by_direction_mₑ": {"at 16° from [110]": 6.5, "at 9° from [1−10]": 14, "at 3° from the normal to the ab plane": 45}, "electron_density_of_states_mass_mₑ": 9.8, "effective_density_of_conduction_states_at_300_K_per_cm3": 7.7e+20, "distance_to_the_next_conduction_band_of_its_spin_eV": 0.14, "hole_mass_mₑ": 2.3, "hole_masses_by_direction_mₑ": {"at 22° from [11−1]": 1.3, "at 15° from [111]": 2.2, "at 18° from [1−10]": 16}, "hole_density_of_states_mass_mₑ": 2.7, "effective_density_of_valence_states_at_300_K_per_cm3": 1.1e+20, "distance_to_the_next_valence_band_of_its_spin_eV": 0.15}, "structure": {"cell": {"a": 5.883, "b": 6.668, "c": 7.374, "alpha": 94.93, "beta": 97.44, "gamma": 91.11}, "sites": [["Tl", "1a", 0, 0, 0], ["Cu", "2i", 0.4704, 0.4187, 0.3016], ["Pd", "1b", 0, 0, 0.5], ["Cl", "2i", 0.2279, 0.8623, 0.2892], ["Cl", "2i", 0.2379, 0.8628, 0.7337], ["Cl", "2i", 0.2711, 0.3719, 0.5387], ["Cl", "2i", 0.2662, 0.3309, 0.0332]], "relaxed_in": "r²SCAN+rVV10", "starting_structure": "a calculated one from the Alexandria database"}, "ground_state": {"method": "r²SCAN+rVV10", "program": "dft", "energy_above_hull_meV_per_atom": 96, "magnetic_order": "antiferromagnetic"}, "notes_on_the_results": {"notes": ["The gap of these bands, 0.33 eV, is well under HSE06's, 0.88, so their edges may be other states than the real ones, or have other shapes.", "The magnetic cell is twice as large as the crystal's primitive cell. That folds the bands, so the next band can be the same one, brought from another wavevector.", "The remaining notes are on the crystal's structure and ground state.", "In r²SCAN+rVV10, a gap as narrow as this crystal's is often half the real one, or less."], "on_the_method": {"known_error": "We have no test on magnets or on bands as narrow as its electrons', whose masses depend strongly on the functional, and whose real carriers often hop as small polarons."}}, "run_times": {"this_property": ["r²SCAN+rVV10 single point with band energies, 6 runs (24 atoms, 80 k-points, spin-polarised): from 61 s (bands at 53 k-points) to 5.3 min (bands at 320 k-points) on 16 vCPUs (Intel Xeon), summing to 16 min.", "BoltzTraP2, band interpolation and Boltzmann transport (24 atoms, 14 bands, 574 irreducible k-points): 7 s on 4 vCPUs (AMD EPYC).", "Together these used 4.3 vCPU-hours."]}}